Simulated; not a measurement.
{"formula": "BaAu2Te2S6", "space_group": "P-1", "property": "lattice thermal conductivity", "of": {"temperature_K": 600}, "method": {"name": "the phonons' Boltzmann equation by relaxation times, with three-phonon and isotope scattering, and wave-like tunnelling between branches, on forces from r²SCAN+rVV10", "program": "The DFT code and phono3py 4.13, with our own scripts for the force constants", "known_error": "In our tests near 300 K, some in PBEsol, crystals that were too anharmonic for this method or had imaginary modes came out at 0.3 to 4 times the measured value."}, "notes": ["The crystal is taken as perfectly ordered, and any mixing of its elements on one kind of site, as in a solid solution, would usually lower the conductivity, and greatly if their masses differ widely.", "An element's sites are numbered in the order in which the structure lists them.", "Wavevectors q are in the reciprocal axes of the conventional cell.", "The values leave out spin–orbit coupling.", "The remaining notes are on the crystal's structure and ground state.", "The gap in r²SCAN+rVV10 is typically 20 to 30% too narrow, by our tests.", "With spin–orbit coupling a gap in r²SCAN+rVV10 is usually too narrow, so it needn't be nearer the real one than the gap without."], "caution": "Some of these results are doubtful; see the notes after them.", "structure": {"cell": {"a": 7.32, "b": 7.456, "c": 8.05, "alpha": 118.72, "beta": 86.32, "gamma": 117.21}, "sites": [["Ba", "1a", 0, 0, 0], ["Au", "2i", 0.2185, 0.8726, 0.5174], ["Te", "2i", 0.3414, 0.668, 0.0339], ["S", "2i", 0.0911, 0.7912, 0.2236], ["S", "2i", 0.3607, 0.9295, 0.793], ["S", "2i", 0.3901, 0.5145, 0.2116]], "relaxed_in": "r²SCAN+rVV10", "starting_structure": "a calculated one from the Alexandria database"}, "values": {"conductivity_W_per_m_K": null}, "ground_state": {"method": "r²SCAN+rVV10", "program": "dft", "energy_above_hull_meV_per_atom": 141, "magnetic_order": "none"}, "notes_on_the_results": {"notes": ["The conductivity isn't settled, since the fitted force constants give imaginary phonons, among them one of 10i cm⁻¹ at q = (0, 0, 1/2) (in the Brillouin zone of P-1), with 36% of its kinetic energy on Te, 27% on Ba, 25% on S (12% on S1 and 10% on S2) and 12% on Au, which may be the fit's error or a real instability.", "With the imaginary modes simply left out, phono3py gives 0.32 W/(m K) at 600 K, as a mean over directions, with principal values from 0.26 to 0.38. That is by relaxation times and tunnelling, and without four-phonon scattering. It may be far off, and counts as no value. In our test in DFT, five real crystals with modes of up to 110i cm⁻¹ came out at 0.3 to 1.9 times their measured conductivities.", "Its harmonic spectrum, by frozen waves, leaves it unsettled whether any mode is imaginary. The lowest came out at 8i cm⁻¹ at q = (0, 0, 1/2)."]}, "run_times": {"this_property": ["Drawing of randomly displaced supercells: 2 s on 4 vCPUs (AMD EPYC).", "r²SCAN+rVV10 single point, 146 runs: from 5 s (33 atoms, 6 k-points) to 50 s (44 atoms, 2×2×2 k-mesh) on 16 vCPUs, summing to 33 min.", "r²SCAN DFPT permittivity and Born charges with their ground state (11 atoms, 48 k-points, further k-points of its own for the field's response): 38 s on 16 vCPUs (Intel Xeon).", "phono3py, harmonic phonons, after a fit of force constants to given forces (11 atoms, 891 q-points): 2.1 min on 16 vCPUs (Intel Xeon).", "phono3py, phonon Boltzmann transport by relaxation times with three-phonon scattering, after a fit of force constants to given forces (11 atoms, 891 q-points): 6.5 min on 16 vCPUs (Intel Xeon).", "Together these used 11 vCPU-hours."]}}